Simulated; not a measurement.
{"formula": "Sc6GaAl", "space_group": "P4/mmm", "property": "magnetic ground state among collinear orders", "method": {"name": "r²SCAN", "program": "dft", "known_error": "On metals with no moment on V to Ni or in an f shell in our tests, it told rightly whether a magnet has a net moment or is an antiferromagnet in 4 of 7, gave moments to 7 of 18 that have no magnetic order, and made weak magnets' moments several times too large. Its competing phases and elements may have used any of our builds. Put on one zero, their energies agreed within 0.13 meV per atom in nine of ten, but about one magnetic run in fifty ended in another state."}, "notes": ["The moments are spins alone, and a site's is that within a sphere whose radius is about 0.4 of its atom's shortest bond.", "A label such as Sc1 counts that element's sites, in the structure's order.", "The polarisation is averaged over about 0.1 eV.", "r²SCAN can give a metal moments that are too large, or that the real one lacks, and can choose the wrong order."], "caution": "Some of these results are doubtful; see the notes after them.", "structure": {"cell": {"a": 4.415, "c": 8.833}, "sites": [["Sc", "1a", 0, 0, 0], ["Sc", "1b", 0, 0, 0.5], ["Sc", "4i", 0, 0.5, 0.2476], ["Ga", "1c", 0.5, 0.5, 0], ["Al", "1d", 0.5, 0.5, 0.5]], "relaxed_in": "r²SCAN", "starting_structure": "a calculated one from the Alexandria database"}, "values": {"magnetic_order": "ferromagnetic", "kind_of_order_is_decided_in_this_method": true, "net_moment_μB_per_formula_unit": 3.62, "magnetisation_T": 0.25, "site_moments_μB": {"Sc1": 0.48, "Sc2": 0.42, "Sc3": 0.45, "Ga": -0.08, "Al": -0.06}, "spin_polarisation_at_fermi_level_percent": 63, "list_of_orders": [{"order": "parallel spins", "energy_meV_per_magnetic_atom": 0}, {"order": "spins opposed in 1/4 of the Sc1–Sc3 pairs at 3.11 Å, 1/4 of the Sc2–Sc3 pairs at 3.14 Å, half of the Sc2–Sc2 pairs at 4.42 Å and none of the Sc1–Sc2 pairs at 4.42 Å (0.2 to 0.6 μB on Sc)", "energy_meV_per_magnetic_atom": 10.1}, {"order": "spins opposed in half of the Sc1–Sc3 pairs at 3.11 Å, half of the Sc2–Sc3 pairs at 3.14 Å, none of the Sc2–Sc2 pairs at 4.42 Å and all of the Sc1–Sc2 pairs at 4.42 Å (0.2 to 0.6 μB on Sc)", "energy_meV_per_magnetic_atom": 10.2}]}, "ground_state": {"method": "r²SCAN", "program": "dft", "energy_above_hull_meV_per_atom": 45}, "notes_on_the_results": {"notes": ["By their coarse meshes of k-points, the list's energies can be several meV off.", "This is the lowest state found from 16 collinear starts. The list's distances and energies, per Sc, are from rougher runs with fewer k-points, on the structure relaxed from parallel spins. With the two compared states relaxed and with the full k-points, the best other state lies 5.7 meV per Sc higher. The list leaves out further states, from +11.7 up."]}}